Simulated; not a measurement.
{"material": "amorphous Ge₃₇In₅Te₅₈", "family": "infrared chalcogenide glasses", "design": {"base": "Te", "second": "Ge", "second_percent": 37, "third": "In", "third_percent": 5, "fourth": null, "fourth_percent": 0}, "nominal_atomic_percent": {"Ge": 37.0, "In": 5.0, "Te": 58.0}, "method": "One cell of this glass, which learned potentials quenched from the melt and DFT then relaxed. One cell's values scatter about the glass's. The melts were cooled under a load, which was chosen to bring six trial glasses near their measured densities. So fast a quench leaves more disorder than a real glass has, and the composition may really crystallise or unmix. VASP then calculated the cells in r²SCAN+rVV10 at one k-point, without spin. A cell counts as relaxed if no force is over 0.15 eV/Å. A learned potential proposes how the ions follow a strain or a field, and directions in which it slides are pinned. That can leave one cell's modulus a fifth too high. The moduli are Voigt's averages, an upper bound. Neighbours are counted within 0.4 Å of the sum of their covalent radii but not across four-membered rings, and their means are over the atoms. The mean bond length averages each kind of bond's median. The formation energy is from the elements' crystals and molecules, whose runs had their own cutoff and k-meshes, with no correction. The electrons' responses are plain r²SCAN's. The spectrum is of independent electrons on a finer mesh, with the empty bands raised by HSE06's shift. Tauc's line is fitted where α is 100,000 to 400,000 per cm. The index is at 1550 nm, from that spectrum alone. The index leaves out the defects' absorption, below the Tauc gap or under 0.25 eV in r²SCAN. A nearly gapless cell's index can be a fifth from the others'.", "check_against_measurements": {"summary": "Against measurements on chalcogenide films and glasses, this method's mean error, and its root-mean-square error in a change, were: density 3% low and 4% (32 cases, and 1 with no value); Young's modulus 14% low and 20% (32 cases); index 7% high and 11% (18 cases); dielectric constant κ 4% high and 24% (8 cases, and 2 with no value); Tauc gap 22% low and 29% (27 cases). Over amorphous materials of all sorts, they were 1% high and 2% for 50 bond lengths, and 1% high and 13% for 53 coordination numbers. Between like materials the Tauc gap did no better than predicting no change. There were too few cases to judge dielectric constant κ. No formation energy or thermal conductivity was compared.", "properties": {"density": {"bar": "met", "least_change_taken_as_resolved": "10%"}, "Young's modulus": {"bar": "missed, with an error in a change of 20%, against a bar of 13% and 44% for predicting no change", "least_change_taken_as_resolved": "22%"}, "refractive index": {"bar": "missed, with an error in a change of 11%, against a bar of 3.5% and 22% for predicting no change", "least_change_taken_as_resolved": "13%"}, "mean bond length": {"bar": "missed, with an error in a change of 2.7% among films, against a bar of 2% and 22% for predicting no change", "least_change_taken_as_resolved": "4%"}, "mean coordination number": {"bar": "missed, with an error in a change of 13% (15% among films), against a bar of 10% and 69% for predicting no change", "least_change_taken_as_resolved": "17%"}}, "failed": {"Tauc gap, between like materials": "an error in a change of 29%, against a bar of 9% and 24% for predicting no change"}}, "atoms_in_the_cell": {"Ge": 37, "In": 4, "Te": 58}, "density_g_per_cm3": 5.579, "youngs_modulus_gpa": 25.621, "mean_coordination": 2.828, "mean_bond_length_angstrom": 2.743, "formation_energy_ev_per_atom": 0.026, "bulk_modulus_gpa": 19.517, "shear_modulus_gpa": 9.999, "failures": [], "structure_from_the_learned_potential": {"cubic_cell_side_angstrom": 14.627, "positions_angstrom": {"Ge": [[2.716, 5.64, 4.556], [13.849, 13.916, 10.555], [11.659, 6.811, 8.053], [11.217, 10.404, 3.818], [7.562, 10.208, 8.577], [1.99, 0.404, 7.534], [6.988, 2.624, 3.892], [5.332, 10.687, 12.242], [6.304, 5.899, 11.015], [7.342, 0.427, 8.318], [10.185, 0.01, 3.17], [8.359, 4.395, 7.772], [8.653, 2.871, 11.63], [4.732, 1.616, 11.576], [5.402, 7.587, 7.385], [12.945, 2.33, 1.327], [12.132, 4.851, 12.984], [2.826, 10.594, 3.224], [2.785, 14.331, 3.586], [13.69, 14.135, 4.774], [0.756, 7.472, 7.914], [3.771, 10.847, 7.191], [4.062, 3.696, 7.925], [9.691, 7.062, 4.794], [0.313, 8.264, 5.498], [7.319, 13.698, 13.474], [10.49, 12.878, 1.449], [7.278, 6.818, 4.363], [11.011, 1.157, 6.937], [12.661, 1.243, 12.156], [1.778, 2.705, 13.67], [0.529, 3.567, 6.934], [1.47, 11.351, 7.844], [3.58, 13.304, 14.48], [8.434, 8.827, 1.892], [5.168, 12.652, 6.235], [2.208, 2.818, 1.492]], "In": [[2.115, 9.256, 14.493], [0.414, 6.398, 1.644], [10.129, 6.262, 10.51], [3.025, 6.57, 11.662]], "Te": [[14.341, 3.421, 12.137], [10.711, 2.621, 13.585], [3.438, 8.804, 5.587], [6.896, 6.16, 1.906], [2.69, 11.32, 12.674], [3.178, 6.262, 8.775], [6.03, 5.212, 5.936], [8.346, 5.364, 12.708], [1.992, 2.508, 9.195], [6.191, 11.678, 0.163], [12.599, 11.456, 1.636], [10.38, 14.524, 9.256], [8.865, 4.135, 2.562], [0.34, 2.15, 3.113], [6.704, 13.247, 10.938], [4.881, 12.511, 3.679], [12.581, 8.929, 6.755], [11.288, 2.351, 3.441], [4.919, 9.93, 9.308], [8.831, 11.444, 2.888], [9.503, 9.257, 6.211], [10.843, 5.17, 6.083], [13.847, 5.65, 8.991], [6.576, 1.579, 13.639], [13.516, 14.503, 14.286], [2.261, 0.384, 12.671], [1.784, 13.267, 9.559], [3.039, 5.3, 1.782], [14.58, 5.736, 4.601], [3.904, 3.988, 12.789], [0.284, 9.142, 2.072], [11.514, 8.755, 13.616], [6.418, 3.14, 9.564], [10.598, 3.626, 9.602], [5.267, 7.879, 12.752], [8.645, 11.223, 10.805], [7.652, 12.523, 6.918], [7.721, 7.21, 9.149], [6.738, 9.245, 5.264], [8.434, 2.017, 6.246], [12.657, 5.012, 1.011], [4.237, 1.261, 1.854], [8.814, 9.358, 13.979], [4.36, 9.091, 1.544], [0.336, 11.822, 5.537], [9.921, 13.55, 13.62], [10.903, 7.867, 2.62], [4.861, 0.442, 7.12], [1.669, 12.758, 1.665], [11.047, 13.455, 5.398], [12.255, 12.534, 8.905], [11.341, 8.76, 10.905], [0.756, 9.521, 9.555], [0.723, 7.25, 13.04], [2.829, 3.102, 5.364], [13.942, 1.003, 7.026], [7.651, 0.217, 2.882], [13.662, 12.247, 12.598]]}}, "structure_relaxed_by_dft": {"cubic_cell_side_angstrom": 14.643, "positions_angstrom": {"Ge": [[2.948, 5.792, 4.414], [13.837, 13.963, 10.518], [11.746, 7.117, 7.849], [11.247, 10.276, 3.481], [7.664, 10.163, 9.121], [1.969, 0.583, 7.436], [7.251, 2.615, 3.974], [5.201, 10.306, 12.793], [6.326, 5.637, 10.734], [7.304, 14.64, 8.645], [10.231, 14.594, 2.972], [8.957, 4.305, 7.849], [8.685, 2.611, 11.721], [4.935, 1.702, 11.516], [5.69, 7.577, 7.408], [13.035, 2.221, 1.408], [12.186, 4.63, 13.23], [2.544, 10.934, 3.307], [2.749, 14.57, 3.626], [13.56, 14.287, 4.709], [0.879, 7.531, 8.42], [3.657, 10.942, 7.285], [4.015, 3.896, 8.017], [9.792, 6.867, 4.471], [0.636, 8.08, 6.039], [7.055, 13.934, 13.625], [10.59, 12.908, 1.106], [7.341, 6.591, 4.283], [10.822, 0.503, 7.012], [12.006, 0.833, 12.45], [1.608, 2.799, 13.538], [0.415, 3.751, 6.897], [1.36, 11.531, 7.897], [3.774, 13.814, 14.618], [8.155, 8.997, 1.455], [5.103, 12.694, 6.274], [2.105, 2.883, 1.376]], "In": [[1.794, 9.736, 14.576], [0.545, 6.525, 1.037], [10.72, 5.863, 11.23], [2.988, 6.661, 11.853]], "Te": [[14.122, 3.267, 12.01], [10.634, 2.585, 13.99], [3.173, 9.043, 5.473], [6.721, 5.793, 1.903], [2.737, 11.506, 12.6], [3.278, 6.47, 8.991], [6.399, 5.068, 6.115], [8.297, 5.165, 12.604], [1.833, 2.68, 9.146], [5.935, 10.963, 0.61], [12.558, 11.252, 1.218], [10.227, 14.015, 9.369], [8.965, 4.122, 2.497], [0.409, 2.394, 3.245], [6.123, 13.568, 11.029], [4.769, 12.615, 3.703], [12.888, 9.152, 6.356], [11.359, 2.247, 3.523], [4.941, 9.886, 9.26], [8.884, 11.4, 2.519], [9.574, 9.098, 5.977], [11.153, 5.195, 5.912], [13.791, 5.679, 8.957], [6.671, 1.932, 13.636], [13.654, 14.61, 14.403], [2.442, 0.515, 12.661], [1.804, 13.49, 9.532], [3.045, 5.336, 1.655], [0.239, 5.963, 4.614], [3.786, 4.141, 12.791], [0.283, 9.044, 2.256], [11.644, 9.615, 13.119], [6.721, 3.072, 9.558], [11.061, 3.539, 9.639], [5.4, 7.717, 12.896], [7.618, 11.029, 11.849], [7.563, 12.368, 6.96], [7.82, 7.251, 9.09], [6.869, 9.124, 5.179], [8.672, 1.938, 6.387], [12.83, 4.962, 1.148], [4.232, 1.44, 1.799], [9.017, 8.787, 13.496], [4.066, 9.169, 1.67], [0.561, 12.222, 5.458], [9.881, 13.645, 13.299], [10.799, 7.868, 2.263], [4.831, 0.508, 7.127], [1.67, 13.097, 1.568], [11.029, 13.164, 5.181], [12.292, 12.141, 9.209], [11.235, 8.497, 10.464], [0.471, 9.806, 9.688], [0.57, 7.597, 12.951], [2.906, 3.334, 5.51], [13.48, 1.088, 7.035], [7.673, 0.17, 2.886], [14.24, 12.316, 12.669]]}}, "run_times": ["melt and quench on a learned NEP in LAMMPS, and an anneal on PET-MAD-S 1.6, 6 runs (99 to 101 atoms): 1,002 to 1,349 s each on 4 vCPUs (AMD EPYC, Intel Xeon).", "r²SCAN+rVV10 relaxation in VASP, 6 runs (99 to 101 atoms): 823 to 1,856 s each on 16 vCPUs (AMD EPYC, Intel Xeon).", "r²SCAN response to a field in VASP (99 atoms): 4,479 s on 16 vCPUs (AMD EPYC).", "r²SCAN+rVV10 force constants in VASP (99 atoms): 1,533 s on 16 vCPUs (AMD EPYC).", "r²SCAN+rVV10 elastic constants in VASP, 6 runs (99 to 101 atoms): 830 to 6,635 s each on 16 vCPUs (AMD EPYC, Intel Xeon).", "HSE06 levels in VASP, 4 runs (99 to 101 atoms): 170 to 308 s each on 16 vCPUs (AMD EPYC).", "r²SCAN optical spectrum in VASP, 4 runs (99 to 101 atoms): 571 to 1,058 s each on 16 vCPUs (AMD EPYC, Intel Xeon).", "r²SCAN response to a field in VASP, with no result, 3 runs: 61 to 121 s each on 16 vCPUs (AMD EPYC, Intel Xeon)."]}